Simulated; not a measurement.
{"formula": "La3TcO6(BO3)", "space_group": "P6_3", "property": "refractive index and optical absorption", "method": {"name": "r²SCAN by independent particles, moved to HSE06's gap, without excitons, local fields, phonons or spin–orbit coupling", "program": "dft", "known_error": "We have no test on magnets, and in our tests on 54 other crystals with direct gaps over 1.2 eV, it missed the refractive index measured below the gap by 3% on average."}, "notes": ["The onsets share the error of HSE06's gap. In our one test on a magnet of a 4d or 5d metal HSE06's gap was about 2 eV wider than the measured one, and in 44 magnetic insulators of 3d metals it missed by 0.7 eV on average.", "The remaining notes are on the crystal's structure and ground state.", "r²SCAN can choose the wrong magnetic order, or give one to a crystal that really has none."], "caution": "Some of these results are doubtful; see the notes after them.", "structure": {"cell": {"a": 8.799, "c": 5.48}, "sites": [["La", "6c", 0.0927, 0.3724, 0], ["Tc", "2b", "1/3", "2/3", 0.4911], ["B", "2a", 0, 0, 0.3627], ["O", "6c", 0.0432, 0.1744, 0.3676], ["O", "6c", 0.154, 0.6388, 0.2656], ["O", "6c", 0.1635, 0.6582, 0.7148]], "relaxed_in": "r²SCAN", "starting_structure": "a guess, made by putting other elements into another crystal's structure, and relaxing or resizing it with learned potentials"}, "values": {"refractive_index_at_long_wavelengths": 2.13, "electronic_permittivity": 4.53, "refractive_index_at_589_nm": 2.21, "refractive_index_at_589_nm_by_polarisation": {"across c": 2.17, "along c": 2.28}, "birefringence_at_long_wavelengths": 0.08, "birefringence_at_589_nm": 0.109, "abbe_number": null, "onset_of_direct_absorption_at_1_per_μm_eV": 2.55, "onset_above_band_gap_eV": 0.07, "onset_of_direct_absorption_at_10_per_μm_eV": 4.3, "direct_absorption_at_589_nm_per_μm": 0, "efficiency_of_an_ideal_solar_cell_0.5_μm_thick_by_direct_absorption_percent": 7.1}, "ground_state": {"method": "r²SCAN", "program": "dft", "energy_above_hull_meV_per_atom": 0, "magnetic_order": "antiferromagnetic"}, "notes_on_the_results": {"notes": ["Every transition is moved up by 1.39 eV, which makes the least direct gap 2.55 eV, as in HSE06. The band gap in HSE06 is 2.48 eV, and without phonons nothing is absorbed between the two.", "The transition across r²SCAN's least direct gap is forbidden or nearly so: its Kane energy 2|p|²/m is under 0.01 eV. No transition at that point up to 3.0 eV higher has a mean Kane energy of 1 eV.", "The polarisations' onsets lie close together: their spread, from where one reaches 1 per μm to where all do, is 0.01 eV.", "Up to 10 eV, the mean ε₂, smoothed by 0.1 eV, has 5 peaks, of which the lowest in energy and the most prominent are 0.53 at 2.7 eV, 4.6 at 5.0 eV, 4.7 at 7.6 eV and 5.0 at 9.1 eV.", "The mean index rises by 0.1812 from 656 to 486 nm, for an Abbe number of 6.7, which doesn't count, since the crystal absorbs at or near those wavelengths.", "Sunlight (AM1.5G) offers 6.5 mA/cm² above the band gap of 2.48 eV, of which a film 500 nm thick on a mirror, with no reflection at its front, absorbs 3.6 by direct transitions. With only the radiative loss of a perfect absorber with that gap, a film's efficiency would be 7.1%. That is as uncertain as the absorption near the edge.", "The shift exceeds the gap that it corrects, so the strength of the absorption near the edge is uncertain. Where that absorption is strong, the index is uncertain too, even at long wavelengths. In a magnet one shift for all transitions is crude, and those within an ion's own shell, which colour many such crystals, are missing. r²SCAN misplaces the f levels of La, so the transitions from or to them are unreliable.", "The remaining notes are on the crystal's structure and ground state.", "Without a U, the gap in r²SCAN of a compound with moments on an open d shell can be several times too narrow."]}, "run_times": {"this_property": ["HSE06 single point with band energies (56 atoms, 2×2×2 k-mesh, bands at 2 k-points, spin-polarised): 2.8 min on 32 vCPUs (Intel Xeon).", "r²SCAN single point with independent-particle optics (56 atoms, 100 k-points, 534 bands, k·p interpolation between the k-points, spin-polarised): 10 min on 16 vCPUs (Intel Xeon).", "r²SCAN single point with independent-particle optics (56 atoms, 100 k-points, 1 k-point for the optics, 234 empty bands, spin-polarised): 4.5 min on 16 vCPUs (Intel Xeon).", "Together these used 5.4 vCPU-hours."]}}